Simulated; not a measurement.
{"material": "amorphous SiO₂/largely crystalline HfO₂ with an oxide layer of 75% Sr and 25% Sc", "family": "dipole layers between amorphous silica and largely crystalline hafnia", "design": {"dopant": "Sc", "codopant": "Sr", "share": 75}, "added_cations_1e14_per_cm2": {"Sc": 1.81, "Sr": 5.44}, "method": "Learned potentials made this structure. NEP89 quenched the two films, and PET-MAD relaxed them, and then, with every mass set to 25 u, melted the middle of the stack at 5000 K, held it at 3200 K for 4.5 ps, cooled it to 1400 K in 9 ps and then to 100 K, and relaxed it. r²SCAN at 500 eV (PAW, Γ point, dipole correction) then relaxed it for up to 12 steps, towards 0.12 eV/Å. Atoms tagged 0 stayed where the potentials put them, and those tagged 2 moved as one body. The undoped stacks' and crystalline oxides' values were calculated beforehand in the DFT code, with the same PAW files. A threshold shift is the vacuum step of a blank, which is the same stack with a layer of HfO₂, less this stack's.", "check_against_measurements": "This method missed its check: for six elements, differences between mean shifts were 0.32 V off, where 0.25 was allowed and predicting no change gives 0.44. That supports a large change's direction, and not its size. The other quantities are unchecked. Measured with Sc alone, in other stacks: −0.05 V for a whole film of its oxide, with fixed charge taken out (Adachi et al., ECS Transactions 11(4), 157, 2007). Measured with Sr alone, in other stacks: the most negative of five caps of unknown dose (Kirsch et al., Applied Physics Letters, 2008), whose shifts were 0.25 to 0.6 V in size (Sivasubramani et al., VLSI Symposium 2007).", "limits": "There is no silicon channel, gate metal or fixed charge, and the layer was put at the interface by hand. The potentials have no explicit long-range electrostatics. PET-MAD's energies favour large dipoles more than r²SCAN's do, so it probably exaggerates differences between layers. The slab's free faces can set its gap. The melt's height is fixed by an assumed volume for each oxide, which the added thickness mostly repeats.", "note": "This is one small glass. Its step scatters from glass to glass by 0.6 to 1.2 V, depending on the layer, so only the mean of many is a prediction. A state's shares are as the DFT code divides it among the atoms, and another division would give other shares.", "zero_of_the_shifts": "The blank only adds HfO₂ to HfO₂, which should shift nothing, yet its vacuum step lies 0.26 ± 0.05 V from that of the stack with no layer, for an unknown cause. So the zero of these shifts is unsure by about that much, and those from the blank were mostly more negative than the measured ones.", "threshold_shift_of_all_cells_V": {"mean": -0.955, "standard_error": 0.077, "cells": 127, "mean_from_the_stack_with_no_layer": -0.691}, "r2SCAN": {"vacuum_step_hafnia_less_silica_eV": -1.431, "slab_gap_eV": 3.633, "highest_filled_state_shares": {"Si": 0.05, "O": 0.94, "Hf": 0.0, "Sr": 0.01, "Sc": 0.0}, "lowest_empty_state_shares": {"Si": 0.0, "O": 0.45, "Hf": 0.54, "Sr": 0.01, "Sc": 0.0}, "threshold_shift_V": -0.169, "largest_force_left_eV_per_angstrom": 0.116, "dopants": {"Sc": {"effective_coordination_number": 5.49, "oxygen_bond_angstrom": 2.099, "share_of_its_oxygens_on_Si": 0.58, "share_of_its_oxygens_on_Hf": 0.67}, "Sr": {"effective_coordination_number": 5.48, "oxygen_bond_angstrom": 2.574, "share_of_its_oxygens_on_Si": 0.6, "share_of_its_oxygens_on_Hf": 0.6}}, "Si_O_Si_bridges": 39, "oxygens_on_one_Si": 18, "O_O_bonds": 0}, "structure_from_the_learned_potentials": {"cell_angstrom": [10.5, 10.5, 29.0], "elements": "Si Si Si Si O Si O O O O O O O O Si O Si O O O O Si Si O Si O Si Si O Si O Si O O Si O O Si Si O Si O O O Si O Si O O O O O O O O Si O O O Si O O O O O O Si O O O Si O O O O Hf Hf Hf O O Hf O Hf O Hf O O Hf O O Hf Hf O O Hf Hf O O Hf Hf O O O O Hf O O Hf O Hf O O Hf O O O O O O O Hf O O O O Hf Hf O O O O O Hf Hf O O O O O O O O Hf Hf O O O O Sr O Sr O Sc Sr Sc O Sr Sr O O Sr", "tags": "10110101010010101001100110010000001010010001110011011111001011010101111012222222211112211112212111111122111221212121221211121121221112221212222211111111111111111", "positions_angstrom": [[4.47, 9.264, 14.419], [0.029, 0.477, 6.265], [3.917, 1.248, 11.082], [1.269, 1.022, 9.818], [0.359, 4.674, 5.626], [9.332, 2.604, 11.024], [9.82, 3.483, 7.648], [8.514, 1.509, 11.928], [0.684, 6.24, 7.835], [5.7, 10.337, 14.272], [0.181, 1.954, 5.613], [3.672, 9.9, 7.917], [10.057, 7.627, 9.953], [10.15, 7.222, 5.637], [4.368, 3.869, 9.574], [7.643, 7.976, 5.714], [10.282, 6.228, 9.204], [6.54, 6.491, 7.513], [8.519, 3.264, 5.345], [6.316, 10.096, 8.914], [7.993, 8.13, 11.807], [5.299, 6.483, 8.524], [2.772, 0.63, 7.315], [0.752, 4.146, 15.438], [9.112, 1.081, 13.446], [7.267, 3.893, 7.567], [9.726, 9.904, 8.786], [1.971, 4.426, 14.349], [4.418, 3.445, 8.016], [9.18, 8.419, 6.141], [9.658, 9.838, 5.465], [4.358, 3.107, 6.446], [4.987, 6.878, 5.434], [2.139, 1.494, 8.544], [0.168, 5.158, 12.029], [1.559, 10.446, 6.473], [3.096, 9.698, 13.648], [0.732, 6.16, 6.205], [6.57, 6.749, 5.924], [4.941, 7.885, 9.348], [3.713, 6.039, 6.097], [9.44, 8.628, 7.76], [3.912, 6.239, 7.701], [4.762, 2.389, 10.285], [4.858, 9.563, 9.029], [5.649, 5.211, 13.497], [8.556, 4.02, 8.522], [9.779, 0.637, 7.709], [4.133, 1.44, 12.652], [9.765, 6.108, 12.938], [2.232, 6.563, 5.704], [0.038, 1.975, 10.192], [5.428, 5.242, 9.62], [4.976, 7.798, 13.719], [8.334, 3.236, 9.924], [9.378, 8.556, 11.091], [7.074, 5.351, 5.274], [8.817, 5.601, 8.845], [9.864, 3.706, 12.109], [9.993, 3.36, 6.036], [1.594, 5.041, 12.867], [2.251, 1.156, 11.122], [3.708, 4.437, 5.749], [0.739, 10.033, 9.464], [3.584, 1.677, 6.357], [0.457, 5.384, 10.451], [7.146, 3.866, 5.942], [3.16, 4.414, 10.412], [4.319, 10.249, 10.508], [8.85, 9.852, 10.132], [5.868, 6.543, 14.375], [5.812, 2.971, 5.712], [2.558, 2.91, 14.139], [0.725, 6.642, 23.673], [7.728, 6.642, 23.666], [4.228, 0.023, 22.196], [5.977, 2.688, 23.296], [7.727, 0.025, 22.197], [5.977, 4.158, 21.903], [9.479, 6.687, 21.71], [9.476, 2.687, 23.303], [8.331, 2.066, 14.477], [2.15, 0.95, 13.627], [7.565, 5.36, 20.012], [7.778, 7.347, 16.609], [5.978, 6.686, 21.71], [9.478, 4.158, 21.912], [5.155, 1.914, 18.096], [9.405, 3.216, 18.656], [3.937, 5.342, 20.106], [1.95, 2.668, 16.604], [7.728, 5.273, 22.193], [7.723, 3.835, 23.723], [0.917, 7.922, 19.347], [0.728, 5.275, 22.199], [5.716, 6.269, 19.644], [5.658, 4.717, 18.175], [8.007, 10.181, 20.034], [7.633, 4.122, 18.457], [2.379, 3.533, 19.623], [9.527, 7.932, 15.649], [1.134, 5.22, 20.077], [2.474, 1.439, 21.714], [2.476, 9.411, 21.912], [8.918, 1.226, 18.96], [3.401, 7.01, 17.715], [1.722, 0.898, 15.627], [0.725, 0.025, 22.199], [5.979, 1.435, 21.713], [4.899, 8.666, 17.686], [2.473, 6.689, 21.715], [9.027, 7.778, 18.199], [4.227, 5.274, 22.194], [6.271, 1.853, 16.291], [4.229, 6.64, 23.669], [4.785, 0.022, 18.316], [9.476, 9.41, 21.907], [4.228, 3.833, 23.721], [4.354, 7.994, 19.771], [5.978, 9.407, 21.906], [7.324, 0.352, 15.637], [4.103, 2.672, 19.58], [10.463, 10.37, 19.316], [0.727, 1.393, 23.674], [7.471, 6.912, 14.475], [9.537, 8.698, 19.818], [2.477, 2.687, 23.299], [1.53, 2.136, 18.428], [7.726, 9.084, 23.724], [0.724, 9.085, 23.724], [6.439, 7.435, 18.28], [2.319, 4.522, 17.834], [2.61, 6.959, 19.631], [2.476, 7.938, 23.3], [4.228, 9.082, 23.723], [0.727, 3.835, 23.726], [3.915, 2.856, 16.634], [7.727, 1.392, 23.673], [6.73, 9.127, 16.508], [4.226, 1.391, 23.668], [2.477, 4.16, 21.91], [9.476, 1.438, 21.716], [5.978, 7.936, 23.296], [9.476, 7.936, 23.296], [8.512, 10.146, 13.948], [8.825, 0.545, 17.106], [7.02, 2.216, 18.874], [3.157, 5.262, 15.018], [0.07, 5.638, 17.907], [4.014, 9.02, 15.942], [3.943, 6.126, 11.801], [0.204, 1.131, 13.298], [4.034, 5.299, 16.872], [6.74, 10.172, 11.386], [9.106, 7.998, 13.647], [10.381, 8.851, 12.296], [5.099, 2.857, 14.358], [0.41, 9.631, 16.864], [8.288, 5.288, 16.904], [5.59, 6.417, 15.973], [8.789, 4.498, 14.565]]}, "structure_after_r2SCAN": {"cell_angstrom": [10.5, 10.5, 29.0], "elements": "Si Si Si Si O Si O O O O O O O O Si O Si O O O O Si Si O Si O Si Si O Si O Si O O Si O O Si Si O Si O O O Si O Si O O O O O O O O Si O O O Si O O O O O O Si O O O Si O O O O Hf Hf Hf O O Hf O Hf O Hf O O Hf O O Hf Hf O O Hf Hf O O Hf Hf O O O O Hf O O Hf O Hf O O Hf O O O O O O O Hf O O O O Hf Hf O O O O O Hf Hf O O O O O O O O Hf Hf O O O O Sr O Sr O Sc Sr Sc O Sr Sr O O Sr", "tags": "10110101010010101001100110010000001010010001110011011111001011010101111012222222211112211112212111111122111221212121221211121121221112221212222211111111111111111", "positions_angstrom": [[4.562, 9.172, 14.299], [0.029, 0.477, 6.265], [3.975, 1.227, 11.031], [1.281, 1.004, 9.814], [0.359, 4.674, 5.626], [9.308, 2.538, 10.993], [9.82, 3.483, 7.648], [8.512, 1.422, 11.888], [0.684, 6.24, 7.835], [5.791, 10.253, 14.199], [0.181, 1.954, 5.613], [3.672, 9.9, 7.917], [10.145, 7.599, 9.946], [10.15, 7.222, 5.637], [4.391, 3.865, 9.567], [7.643, 7.976, 5.714], [10.293, 6.199, 9.192], [6.54, 6.491, 7.513], [8.519, 3.264, 5.345], [6.354, 10.083, 8.856], [8.098, 8.058, 11.808], [5.299, 6.483, 8.524], [2.772, 0.63, 7.315], [0.779, 4.034, 15.285], [9.175, 0.996, 13.385], [7.267, 3.893, 7.567], [9.726, 9.904, 8.786], [1.999, 4.279, 14.206], [4.418, 3.445, 8.016], [9.18, 8.419, 6.141], [9.658, 9.838, 5.465], [4.358, 3.107, 6.446], [4.987, 6.878, 5.434], [2.139, 1.494, 8.544], [0.181, 5.06, 11.961], [1.559, 10.446, 6.473], [3.207, 9.58, 13.484], [0.732, 6.16, 6.205], [6.57, 6.749, 5.924], [4.964, 7.893, 9.324], [3.713, 6.039, 6.097], [9.44, 8.628, 7.76], [3.912, 6.239, 7.701], [4.806, 2.389, 10.261], [4.895, 9.559, 8.988], [5.774, 5.115, 13.372], [8.556, 4.02, 8.522], [9.779, 0.637, 7.709], [4.209, 1.364, 12.599], [9.876, 6.058, 12.901], [2.232, 6.563, 5.704], [0.053, 1.957, 10.185], [5.43, 5.24, 9.612], [5.096, 7.72, 13.583], [8.324, 3.196, 9.899], [9.458, 8.521, 11.079], [7.074, 5.351, 5.274], [8.817, 5.601, 8.845], [9.805, 3.656, 12.077], [9.993, 3.36, 6.036], [1.624, 4.863, 12.726], [2.301, 1.122, 11.09], [3.708, 4.437, 5.749], [0.747, 10.02, 9.455], [3.584, 1.677, 6.357], [0.447, 5.284, 10.387], [7.146, 3.866, 5.942], [3.167, 4.376, 10.401], [4.367, 10.238, 10.458], [8.872, 9.806, 10.139], [5.975, 6.458, 14.233], [5.812, 2.971, 5.712], [2.588, 2.761, 14.05], [0.639, 6.479, 23.422], [7.642, 6.478, 23.414], [4.142, -0.14, 21.944], [5.891, 2.524, 23.044], [7.641, -0.138, 21.946], [5.891, 3.995, 21.652], [9.394, 6.523, 21.459], [9.39, 2.524, 23.051], [8.414, 1.975, 14.429], [2.203, 0.806, 13.497], [7.513, 5.17, 19.793], [7.793, 7.216, 16.506], [5.893, 6.522, 21.459], [9.392, 3.995, 21.66], [5.193, 1.814, 18.0], [9.447, 3.083, 18.527], [3.863, 5.184, 19.859], [1.99, 2.505, 16.412], [7.642, 5.11, 21.941], [7.637, 3.672, 23.472], [0.93, 7.82, 18.944], [0.642, 5.112, 21.947], [5.672, 6.049, 19.406], [5.661, 4.495, 17.957], [7.996, 9.955, 19.779], [7.678, 3.929, 18.251], [2.322, 3.385, 19.404], [9.613, 7.816, 15.634], [1.071, 5.095, 19.815], [2.388, 1.275, 21.462], [2.39, 9.248, 21.66], [8.995, 1.09, 18.92], [3.465, 6.829, 17.52], [1.779, 0.71, 15.474], [0.639, -0.138, 21.947], [5.893, 1.272, 21.461], [4.932, 8.564, 17.556], [2.388, 6.526, 21.463], [8.966, 7.508, 18.135], [4.141, 5.11, 21.943], [6.408, 1.79, 16.238], [4.143, 6.477, 23.417], [4.778, -0.074, 18.173], [9.39, 9.246, 21.655], [4.142, 3.67, 23.47], [4.303, 7.869, 19.576], [5.892, 9.244, 21.655], [7.437, 0.258, 15.609], [4.056, 2.55, 19.421], [10.542, 10.235, 19.438], [0.641, 1.229, 23.422], [7.566, 6.846, 14.366], [9.538, 8.492, 19.671], [2.391, 2.524, 23.047], [1.51, 1.952, 18.213], [7.64, 8.92, 23.472], [0.638, 8.922, 23.472], [6.413, 7.272, 18.127], [2.345, 4.341, 17.599], [2.584, 6.836, 19.394], [2.39, 7.774, 23.048], [4.142, 8.919, 23.471], [0.642, 3.672, 23.474], [3.961, 2.653, 16.474], [7.642, 1.229, 23.421], [6.789, 9.029, 16.438], [4.14, 1.228, 23.416], [2.391, 3.996, 21.658], [9.391, 1.275, 21.465], [5.892, 7.772, 23.044], [9.39, 7.773, 23.045], [8.609, 10.059, 13.919], [8.955, 0.384, 17.063], [7.081, 2.049, 18.8], [3.214, 5.138, 14.794], [0.107, 5.534, 17.585], [4.065, 8.893, 15.804], [3.889, 6.051, 11.846], [0.255, 1.084, 13.171], [4.078, 5.145, 16.664], [6.747, 10.022, 11.412], [9.242, 7.931, 13.634], [10.482, 8.822, 12.266], [5.188, 2.743, 14.279], [0.596, 9.512, 16.868], [8.3, 5.133, 16.714], [5.658, 6.307, 15.818], [8.743, 4.416, 14.392]]}, "run_times": ["melt and quench of 2 cells with the learned potential PET-MAD, 64 runs (161 atoms): 1,983 to 5,101 s each on 4 vCPUs (AMD EPYC, Intel Xeon).", "r²SCAN relaxation, 127 runs (161 atoms): 94 to 748 s each on 16 vCPUs (AMD EPYC, Intel Xeon).", "HSE06 single point, 4 runs (161 atoms): 388 to 964 s each on 16 vCPUs (AMD EPYC, Intel Xeon)."]}